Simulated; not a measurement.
{"formula": "Y2RhPd3Ge4", "space_group": "P-4m2", "property": "orbital make-up of the electronic states", "method": {"name": "r²SCAN, with Löwdin's projections of the states", "program": "our DFT code", "known_error": "In our tests on 61 crystals, our DFT code and VASP agreed within 0.05 eV on a centre and 1 point on a share nine times in ten, but another choice of orbitals often changes a share by 10 to 60% of itself, and typically moves a centre by 0.1 eV, or by 0.3 for an early metal's d and 0.7 for a metal's p."}, "notes": ["Our DFT code projects the states on free atoms' orbitals, made orthogonal by Löwdin's method, and our own script averages over energy, so counts and shares are approximate.", "A shell's centre is the mean energy of the middle 80% of its filled states, over all its element's atoms, and its marks are the means around their 10% and 90% points. Its count includes its share of the bonds, so a formally empty shell has one too.", "Energies are from the Fermi level, and states are counted down to −12 eV, or −17 for Y 4d, Ge 4s and Ge 4p. A shell may have gaps between its marks, so its centre is a mean and needn't be a level. Weight in a distant band can pull a mark far out, and the centre too.", "Densities of states are of both spins, and are converged to about 5%, except beside narrow peaks and in dips. Those at the Fermi level are averaged over about 0.1 eV, so beside a steep edge they take in its tail.", "The rest of the states lies in shells that aren't named, such as most elements' outer s, or in no orbital, as between the atoms. Most metals' empty p shells aren't projected on, so their neighbours' counts and shares take in part of that weight.", "The d shell of Y is wide enough to take in part of the neighbours' states, so its weight in the filled states and at the Fermi level can be too high."], "values": {"filled_shells": {"Y 4d": {"electrons_per_atom": 2.0, "centre_eV": -2.59, "lower_mark_eV": -7.7, "upper_mark_eV": -0.3}, "Rh 4d": {"electrons_per_atom": 8.4, "centre_eV": -2.91, "lower_mark_eV": -5.0, "upper_mark_eV": -1.3}, "Pd 4d": {"electrons_per_atom": 9.2, "centre_eV": -4.03, "lower_mark_eV": -5.6, "upper_mark_eV": -2.2}, "Ge 4s": {"electrons_per_atom": 1.4, "centre_eV": -9.16, "lower_mark_eV": -11.1, "upper_mark_eV": -2.9}, "Ge 4p": {"electrons_per_atom": 2.9, "centre_eV": -3.66, "lower_mark_eV": -6.5, "upper_mark_eV": -0.8}}, "states_at_the_fermi_level_per_eV_per_atom": 0.52, "mean_states_per_eV_per_atom_in_ranges_from_the_fermi_level": {"−1.5 to 0 eV": 0.47, "−0.3 to 0 eV": 0.46, "0 to 0.3 eV": 0.55, "0 to 1.5 eV": 0.44}, "shares_at_the_fermi_level_percent": {"Ge 4p": 30, "Y 4d": 29, "Rh 4d": 16, "Pd 4d": 15, "Ge 4s": 4, "the rest": 6}, "states_at_the_fermi_level_per_eV_per_atom_of_its_element": {"Y 4d": 0.76, "Rh 4d": 0.82, "Pd 4d": 0.27, "Ge 4s": 0.053, "Ge 4p": 0.39}}, "structure": {"cell": {"a": 4.113, "c": 10.651}, "sites": [["Y", "2g", 0, 0.5, 0.2459], ["Rh", "1a", 0, 0, 0], ["Pd", "1b", 0.5, 0.5, 0], ["Pd", "2g", 0, 0.5, 0.6394], ["Ge", "1c", 0.5, 0.5, 0.5], ["Ge", "1d", 0, 0, 0.5], ["Ge", "2g", 0, 0.5, 0.8674]], "relaxed_in": "r²SCAN", "starting_structure": "a calculated one from the Alexandria database"}, "ground_state": {"method": "r²SCAN", "program": "our DFT code", "energy_above_hull_meV_per_atom": 46, "magnetic_order": "none"}, "notes_on_the_results": {"notes": ["Within 1.5 eV of the Fermi level the density of states, per eV and atom and averaged over about 0.1 eV, is highest (0.60) at −0.95 eV. Within 1.5 eV of the Fermi level it is lowest (0.26) at the upper end of that range."]}, "run_times": {"this_property": ["Our DFT code, r²SCAN single point with density of states (10 atoms, 324 k-points, 1,792-point k-mesh for the density of states): 41 s on 16 vCPUs (AMD EPYC)."]}}